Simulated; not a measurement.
{"formula": "SrAgAu2Ge", "space_group": "Imm2", "property": "optical response and colour of a metal", "method": {"name": "r²SCAN", "program": "dft", "known_error": "In our tests on 21 metals, its reflectance near 633 nm missed the measured one by 4 percentage points in the median, but by 19 to 28 in copper, TiN and AuAl₂, and in an earlier test by 38 in VN."}, "notes": ["The spectrum is that of independent particles, without local fields or spin–orbit coupling. The free electrons' damping isn't calculated, but taken as 0.1 eV. The transitions between bands are smeared by 0.1 eV, and their lifetimes, which would smooth peaks and dips, are left out.", "A reflectance is a flat surface's at normal incidence, and the colour is that of its mirror reflection in daylight. They and ε are means over polarisations. The film is free-standing and has that mean ε, and the sunlight is AM1.5G. The sphere is far smaller than the wavelength, and a value for a range is a mean over photon energy. The dip is the lowest clear local minimum from 390 to 750 nm, and its place is only rough.", "r²SCAN puts the filled d bands of Ag and Au too high, so any transitions from them begin too low, in a true metal by some tenths of an eV.", "The lowest plasmon is taken as the first energy at which ε₁ rises through zero with an ε₂ under 2, or under 5 if that zero is sharp. The strongest peak of energy loss can lie far higher. Over 8 eV ε₁ often grazes zero, so the plasmon can be many eV wide, and another zero could have counted. Its energy hasn't been tested against measurement."], "structure": {"cell": {"a": 4.531, "b": 4.604, "c": 10.653}, "sites": [["Sr", "2a", 0, 0, 0], ["Ag", "2b", 0, 0.5, 0.2546], ["Au", "2a", 0, 0, 0.5996], ["Au", "2b", 0, 0.5, 0.7573], ["Ge", "2a", 0, 0, 0.3654]], "relaxed_in": "r²SCAN", "starting_structure": "a calculated one from the Alexandria database"}, "values": {"unscreened_plasma_energy_of_free_electrons_eV": 4.97, "least_unscreened_plasma_energy_over_polarisations_eV": 4.51, "polarisation_of_plasmon_and_onset": "along c", "lowest_plasmon_eV": 10.73, "interband_onset_eV": null, "reflectance_percent": {"450 nm": 60, "550 nm": 55, "633 nm": 54, "650 nm": 54}, "permittivity_at_633_nm": {"ε1": -4.4, "ε2": 15}, "dip_in_reflectance": {"wavelength_nm": 630, "reflectance_percent": 54}, "interband_ε2": {"0.5 eV": 35, "0.75 eV": 23, "1 eV": 18, "1.25 eV": 18, "1.5 eV": 18, "2 eV": 15, "3 eV": 7.6, "5 eV": 4.2}, "plasmonic_quality_−ε1/ε2_at_633_nm": 0.29, "colour_CIELAB": {"L*": 79, "a*": 0, "b*": -3, "C*": 3}, "sunlight_absorbed_by_an_opaque_piece_percent": 40, "daylight_through_a_10_nm_film_percent": 32, "width_of_hyperbolic_range_eV": 0.0, "absorption_of_a_small_sphere_in_water_um2_per_um3": {"400 to 700 nm": 23, "700 to 1350 nm": 7.4}, "mean_interband_ε2_from_800_to_2500_nm": 21}, "ground_state": {"method": "r²SCAN", "program": "dft", "energy_above_hull_meV_per_atom": 46, "magnetic_order": "none"}, "notes_on_the_results": {"notes": ["The free electrons' plasma energy is 4.97 eV (5.0 along a, 4.5 along b and 5.3 along c). The plasmon is given for light polarised along c, where the crystal conducts best. That polarisation's ε₁ first rises through zero at 3.60 eV, but with an ε₂ of 3.0 that is too damped to count as a plasmon. With such a loss a zero counts only if its width is under a fifth of its energy, and this one's width is 0.82 eV. The lowest zero that is sharp, or has little loss, is the plasmon at 10.73 eV.", "For light polarised along c, the ε₂ of the transitions between bands is already over 1 at 0.3 eV, the lowest energy that is looked at, so no onset is given. A clear window, in which it stays under 1 just above the plasmon, is looked for only where the plasmon lies under 5 eV.", "At 633 nm, by axis, ε is −3.3 + 17i along a, 3.0 + 10i along b and −13 + 19i along c. Depending on the polarisation, it reflects 55% along a, 39% along b and 68% along c, a contrast of 30 points by the unrounded values.", "Between 0.5 and 5 eV, a small sphere of it in water absorbs with its most prominent peak at 3.32 eV, where its cross-section for each volume is 70 μm² per μm³ and ε is −2.6 + 3.0i for the polarisation that absorbs most. The sphere's plasmon needs ε₁ near −3.5 and a small ε₂.", "From 1.73 eV to 2.66 eV, ε₁ is negative for one polarisation and positive for another, and that is the widest of several such stretches. But to count as hyperbolic it has to be larger in size than ε₂ in both, and no such range is 0.05 eV wide. Within that stretch it comes nearest at 2.32 eV, where ε is −3.7 + 14i along a, 6.7 + 12i along b and −13 + 9.6i along c."]}, "run_times": {"this_property": ["r²SCAN single point with independent-particle optics (5 atoms, 512 k-points, 79 bands, k·p interpolation between the k-points): 72 s on 4 vCPUs (AMD EPYC)."]}}